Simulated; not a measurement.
{"film": "amorphous In–Ga oxide (In:Ga = 2:1)", "defect": "an oxygen vacancy", "method": "Plane-wave PAW DFT in VASP 6.6.1, with the potentials In_d, Ga_d_GW, Zn, O and H, at 450 eV, in a periodic amorphous cell of about 72 metal atoms, made self-consistent at the one k-point (¼, ¼, ¼). Each run begins with a rough one in PBEsol, which in a charged cell gives a BRMIX warning, as it starts from neutral atoms. Every run is a single point at a structure that r²SCAN relaxed in our DFT code, in a cell that a learned potential had quenched. A defect's structure is a minimum from a search about one site. It needn't be the lowest there, nor its charge the stable one. The cell has one defect for about 100 O, and a uniform background cancels any charge. Its O are matched to the perfect film's by the least movement, which also names any vacant site, and a distance from the defect is from the nearest of that site and its H. r²SCAN and LAK are meta-GGAs, and HSE06 is a screened hybrid. A shift is a core electron's binding energy, as XPS sees it, less its element's mean in the perfect cell. An initial-state shift has no hole, and is that of the depth of r²SCAN's 1s level, for the metals too. A shift with the hole comes from the cost in total energy of taking an electron from one atom's O 1s, In 3d, Ga 2p or Zn 2p shell and out of the cell, while the valence electrons relax, without spin, and the atoms and the other core electrons are held. That cost less the 1s level's depth is set against its mean over eight O, or two atoms of that metal, drawn at random from the perfect cell, and the difference is added to the initial-state shift. A defect's cell is aligned with the perfect one on the levels of the half of the atoms that lie furthest from the defect. The atoms described are any hydroxyl's O, the nearest metal to any H on metal and, where electrons are trapped, the nearby metal or pair of metals whose spheres gain most s electrons in r²SCAN. Beside an H, those must also match the metals that hold the electrons in our DFT code. If that leaves no O or no metal, the most changed one is added, which is that within 4 Å whose 1s level the defect moves most, up or down. In, Ga and Zn count as bonded to O within 2.65, 2.35 and 2.5 Å, and to H within 2.45, 2.2 and 2.25, and H to O within 1.3.", "film's_making": "The film is modelled by 8 cubic, periodic and stoichiometric cells of 180 atoms, with no surface and no hydrogen of their own. A learned potential cooled each from a melt, at 10 K/ps from 1,900 to 700 K, at no pressure. r²SCAN relaxed the cells to zero pressure, though a cube keeps a shear stress of about 1 GPa, and aged them: it put a vacancy (neutral, and +2) or a proton at each O, or a hydride beside each metal atom, relaxed, undid that and relaxed again, and kept any form that was over 0.04 eV lower with no O–O or metal–metal bond. A wider search can still find lower ones. A sputtered or ALD film isn't made so, and its structure may differ.", "known_errors": "An initial-state shift can have the wrong sign beside a defect: in our first 450 or so defects, r²SCAN's hole added 0.4 to 1.0 eV at a hydroxyl, and took 0.3 to 1.0 eV from a metal with trapped electrons, 0.2 ± 0.1 from a hydride's metal and 0.1 ± 0.2 from an O beside a vacancy. Beside a charged defect that was alone, with no free carriers, the shifts would be roughly 0.2 eV higher for each positive charge and lower for each negative one, which can be 100% of them, and that isn't added. The few drawn atoms leave the zero of the shifts with a hole unsure by about 0.04 eV, or 8% of a shift of 0.5 eV. In five defects' cells, a cutoff of 600 eV or four k-points moved r²SCAN's shifts by at most 0.01 eV, or 2% of their mean size. Between gases, such shifts were within about 5% of those of PySCF with all electrons, though each metal had only two or three gases. No larger cell was tried, and no second code has repeated a film.", "lab_check": "Against hydroxyls' measured O 1s shifts in eight crystalline hydroxides and oxyhydroxides, r²SCAN's were 14% (0.16 eV) off on average, mostly too small, which passes our bar of 25%. LAK's and HSE06's were 12% off. In amorphous InGaZnO₄, ZnGa₂O₄ and ZnAl₂O₄, seven separations of O 1s from a metal's line, less the same in that metal's own oxide, were 92% (0.23 eV) off in r²SCAN, which misses that bar, though the sources themselves scatter by 0.1 to 0.3 eV. The shifts of metal–metal bonds in GaSe and InSe had the right sign and were 33% too small, but are too few for a test. No shift at a vacancy or a hydride was checked.", "series": "XPS shifts: oxygen vacancies in amorphous In–Ga oxide (In:Ga = 2:1)", "cell": {"name": "cell 3, site 146", "atoms_with_no_defect": "In48 Ga24 O108", "side_Å": 13.19, "film's_density_g/cm³": 6.44}, "charge": "+2", "metals_about_the_vacant_site_in_the_perfect_film": "In4", "atoms_within_4_Å_of_the_defect_or_described_below,_by_their_numbers_in_this_cell,_xyz_in_Å": "the vacant site: 0.00 0.00 0.00; In 42: -1.13 -1.58 -1.05; O 84: -1.70 0.44 -1.51; In 22: -1.58 1.75 0.22; O 153: 1.16 1.19 1.72; O 175: -1.63 -1.77 1.03; In 21: 2.01 -0.26 -1.70; O 131: 2.61 -0.75 0.25; In 0: 0.77 -0.68 2.52; O 169: 0.28 -1.08 -2.61; O 76: 2.23 1.73 -1.04; O 93: -2.42 0.64 1.95; O 90: 0.10 -3.18 -0.57; In 37: 3.14 1.27 0.90; O 107: -0.58 3.30 -1.05; O 89: 0.78 -2.69 2.22; O 117: -0.81 3.15 1.68; Ga 64: -0.65 -3.44 1.30; In 44: -0.81 0.55 -3.69; Ga 59: 0.20 2.31 3.11; O 142: 0.56 2.01 -3.29; Ga 60: 1.34 3.11 -2.04; Ga 65: -3.29 -1.25 1.80; O 134: -0.17 0.63 3.91", "atoms": [{"line": "O 1s of atom 153", "is": "the most changed O within 4 Å", "neighbours_(and_how_many_O_each_metal_has)": "Ga at 2.03 Å (5 O), In at 2.08 Å (4 O), In at 2.14 Å (6 O)", "from_the_defect_Å": 2.39, "in_the_perfect_film": "Ga at 1.92 Å (5 O), In at 2.06 Å (6 O), In at 2.13 Å (6 O)", "moved_from_there_Å": 0.5, "initial-state_shift_in_r²SCAN_eV": -0.04, "of_which_the_change_from_the_perfect_film_eV": 0.74, "shift_with_the_hole_eV": {"r²SCAN": -0.17, "LAK": -0.14, "HSE06": -0.16}}, {"line": "In 3d of atom 42", "is": "the most changed metal within 4 Å", "neighbours": "O at 2.07, 2.11, 2.15, 2.15 and 2.16 Å; nearest metal Ga at 3.03 Å", "from_the_defect_Å": 2.21, "in_the_perfect_film": "O at 2.11, 2.15, 2.15, 2.17, 2.21 and 2.22 Å; nearest metal Ga at 3.03 Å", "moved_from_there_Å": 0.15, "initial-state_shift_in_r²SCAN_eV": 0.21, "of_which_the_change_from_the_perfect_film_eV": 0.64, "shift_with_the_hole_eV": {"r²SCAN": 0.14, "LAK": 0.15, "HSE06": 0.19}}], "other_atoms_within_4_Å": {"columns": "the atom (and its neighbours), its distance from the defect in Å, its initial-state shift in r²SCAN, and the change in that from the perfect film, in eV", "rows": ["O 84 (In4) 2.32 0.50 0.73", "In 22 (5 O, was 6 O) 2.37 0.91 0.29", "O 175 (InGa2) 2.61 0.12 0.70", "In 21 (5 O, was 6 O) 2.65 0.48 0.16", "O 131 (In2Ga, was In3Ga) 2.72 0.13 -0.02", "In 0 (4 O, was 6 O) 2.73 0.23 0.18", "O 169 (In4) 2.83 0.62 0.30", "O 76 (In3Ga) 3.01 0.11 0.14", "O 93 (In3Ga) 3.18 -0.10 0.18", "O 90 (In2Ga) 3.23 -0.33 0.21", "In 37 (6 O) 3.50 -0.18 0.34", "O 107 (In2Ga2) 3.51 0.40 0.01", "O 89 (In2Ga) 3.57 -0.39 -0.13", "O 117 (In3Ga) 3.66 0.53 0.16", "Ga 64 (6 O) 3.73 -0.12 0.18", "In 44 (6 O) 3.81 0.04 0.25", "Ga 59 (5 O) 3.88 -0.37 0.18", "O 142 (In2Ga) 3.90 -0.51 0.07", "Ga 60 (5 O) 3.96 -0.29 -0.01", "Ga 65 (5 O) 3.96 0.24 0.24", "O 134 (In3Ga) 3.97 -0.11 0.18"]}, "initial-state_shifts_in_r²SCAN_of_the_cell's_107_O": {"mean_change_from_the_perfect_film_of_the_13_within_4_Å_eV": 0.25, "greatest_eV": {"here": 1.04, "at_the_same_sites_in_the_perfect_film": 1.18}, "number_over_+0.8_eV": {"here": 3, "at_the_same_sites_in_the_perfect_film": 4}}, "rough_addition_to_the_shifts_beside_the_defect_if_it_were_alone,_with_no_background_or_free_carriers,_as_a_point_charge_in_the_film's_calculated_static_permittivity_eV": 0.34, "mean_seconds_for_one_hole_on_16_vCPUs,_with_the_last_two_starting_from_r²SCAN's_orbitals": {"the start in PBEsol": 334, "r²SCAN": 500, "LAK": 697, "HSE06": 3646}, "run_times": ["r²SCAN ground state, with core levels and field gradients, in VASP, 2 runs (179 to 180 atoms): 945 to 1,109 s each on 16 vCPUs (AMD EPYC).", "single points with a core hole in r²SCAN, then LAK, then HSE06, in VASP, 2 runs (179 atoms): 4,917 to 5,440 s each on 16 vCPUs (AMD EPYC).", "LAK ground state, with core levels and field gradients, in VASP (179 atoms): 1,125 s on 16 vCPUs (AMD EPYC).", "HSE06 ground state, with core levels and field gradients, in VASP (179 atoms): 2,547 s on 16 vCPUs (Intel Xeon)."]}